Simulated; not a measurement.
{"formula": "C11H15N5S", "space_group": "P-1", "property": "relaxed structure and formation energy", "method": {"name": "r²SCAN+rVV10", "program": "dft", "known_error": "On molecular and organic crystals with hydrogen in our tests, none with a Hubbard U, it put 14 formation energies 0.1 eV per atom below their measured enthalpies, and made volumes 5% too small, on average. Its competing phases and elements may have used any of our builds. Put on one zero, their energies agreed within 0.13 meV per atom in nine of ten, but about one magnetic run in fifty ended in another state."}, "notes": ["The hull is built from a list of measured and predicted phases of these elements, in the same method. Most of those were relaxed by a learned potential and then loosely by DFT, which in a few left the potential's cell as it was.", "The formation energy leaves out zero-point energy, which matters with so much hydrogen, and in our tests those of compounds rich in N–H bonds lay 0.06 to 0.19 eV per atom below their measured enthalpies.", "The cohesive energy is relative to free atoms, and not to free molecules.", "An organic compound can lie far above the hull and still keep, since its bonds change only over high barriers.", "The groups are judged by their atoms' distances, and leave out bonds to metals.", "A label such as C1 counts that element's sites, in the structure's order.", "The formation energy is relative to graphite, H₂ molecules, N₂ molecules and orthorhombic S₈.", "Our list of phases has no other structure of this formula, so none was compared.", "In a crystal of molecules, the gap in r²SCAN+rVV10 was typically 35 to 45% narrower than by G₀W₀ in our tests."], "structure": {"cell": {"a": 7.46, "b": 9.557, "c": 9.649, "alpha": 115.25, "beta": 104.8, "gamma": 96.27}, "sites": [["C", "2i", 0.0036, 0.0922, 0.3772], ["C", "2i", 0.0185, 0.0399, 0.7914], ["C", "2i", 0.0903, 0.5016, 0.8336], ["C", "2i", 0.1234, 0.7444, 0.2243], ["C", "2i", 0.2482, 0.3857, 0.4639], ["C", "2i", 0.3491, 0.3265, 0.3431], ["C", "2i", 0.4341, 0.3405, 0.1357], ["C", "2i", 0.4436, 0.2065, 0.3348], ["C", "2i", 0.4446, 0.7792, 0.25], ["C", "2i", 0.4678, 0.8488, 0.7812], ["C", "2i", 0.4713, 0.7802, 0.8827], ["H", "2i", 0.075, 0.6221, 0.8635], ["H", "2i", 0.1143, 0.9395, 0.5852], ["H", "2i", 0.1008, 0.9865, 0.1706], ["H", "2i", 0.1529, 0.244, 0.7891], ["H", "2i", 0.1506, 0.0496, 0.8803], ["H", "2i", 0.1372, 0.1076, 0.468], ["H", "2i", 0.1473, 0.4609, 0.7333], ["H", "2i", 0.1917, 0.5042, 0.9393], ["H", "2i", 0.2111, 0.5512, 0.2356], ["H", "2i", 0.2481, 0.5107, 0.5004], ["H", "2i", 0.3157, 0.3732, 0.571], ["H", "2i", 0.3963, 0.9438, 0.7913], ["H", "2i", 0.4003, 0.8171, 0.9727], ["H", "2i", 0.4312, 0.3987, 0.0603], ["H", "2i", 0.4447, 0.1565, 0.4168], ["N", "2i", 0.0289, 0.1939, 0.7947], ["N", "2i", 0.0966, 0.5979, 0.2102], ["N", "2i", 0.2938, 0.8333, 0.2528], ["N", "2i", 0.3446, 0.3924, 0.2447], ["N", "2i", 0.4078, 0.2532, 0.7503], ["S", "2i", 0.0049, 0.7161, 0.616]], "relaxed_in": "r²SCAN+rVV10", "before_relaxation": {"source": "a measured one from the Crystallography Open Database", "space_group": "P-1", "cell": {"a": 7.482, "b": 9.775, "c": 10.019, "alpha": 116, "beta": 102, "gamma": 96.78}, "sites": [["C", "2i", 0.0071, 0.0936, 0.376], ["C", "2i", 0.0086, 0.036, 0.7842], ["C", "2i", 0.0739, 0.4889, 0.8223], ["C", "2i", 0.1344, 0.7549, 0.2325], ["C", "2i", 0.2459, 0.3821, 0.455], ["C", "2i", 0.3496, 0.3276, 0.3356], ["C", "2i", 0.432, 0.3452, 0.1348], ["C", "2i", 0.4458, 0.2113, 0.3215], ["C", "2i", 0.4505, 0.7879, 0.2587], ["C", "2i", 0.4662, 0.8395, 0.7936], ["C", "2i", 0.4727, 0.7716, 0.8881], ["H", "2i", 0.066, 0.596, 0.844], ["H", "2i", 0.093, 0.928, 0.589], ["H", "2i", 0.098, 0.988, 0.178], ["H", "2i", 0.123, 0.233, 0.788], ["H", "2i", 0.126, 0.042, 0.858], ["H", "2i", 0.129, 0.103, 0.448], ["H", "2i", 0.135, 0.445, 0.743], ["H", "2i", 0.165, 0.502, 0.919], ["H", "2i", 0.203, 0.579, 0.24], ["H", "2i", 0.247, 0.487, 0.487], ["H", "2i", 0.308, 0.364, 0.548], ["H", "2i", 0.408, 0.923, 0.806], ["H", "2i", 0.412, 0.805, 0.971], ["H", "2i", 0.43, 0.397, 0.071], ["H", "2i", 0.445, 0.166, 0.395], ["N", "2i", 0.0179, 0.1872, 0.7875], ["N", "2i", 0.1089, 0.613, 0.2202], ["N", "2i", 0.3001, 0.844, 0.2584], ["N", "2i", 0.343, 0.3951, 0.2442], ["N", "2i", 0.4076, 0.2468, 0.7409], ["S", "2i", 0.0009, 0.7191, 0.6172]]}}, "values": {"formation_energy_eV_per_atom": -0.057, "energy_above_hull_meV_per_atom": 181, "cohesive_energy_eV_per_atom": 4.65, "band_gap_eV": 3.13, "gap_is_direct": false, "least_direct_gap_eV": 3.16, "density_g_per_cm3": 1.42, "volume_Å3_per_atom": 9.1, "magnetic_order": "none", "covalent_groups_of_non_metals_per_formula_unit": {"C11H15N5S": 1}, "dimensions_of_bonding": 0, "is_polar": false, "nearest_neighbours_Å": {"H–N": 1.02, "C–H": 1.08, "C–N": 1.18, "C–S": 1.81}, "neighbours": {"C1 and C5": "2 H at 1.09 Å (108 to 110° apart), 1 C at 1.49 to 1.53 Å and 1 S at 1.81 to 1.82 Å (C–C–S 113 to 114°)", "C2": "2 H at 1.09 Å (108° apart), 1 N at 1.45 Å and 1 C at 1.53 Å (N–C–C 112°)", "C3": "3 H at 1.09 Å and 1 N at 1.45 Å", "C4": "3 N (1 at 1.33 and 2 at 1.34 Å)", "C6": "1 N at 1.34 Å and 2 C at 1.39 and 1.49 Å", "C7": "1 H at 1.09 Å, 1 N at 1.34 Å and 1 C at 1.39 Å (N–C–C 123°)", "C8, C10 and C11": "1 H at 1.08 Å and 2 C at 1.39 Å (C–C–C 118 to 119°)", "C9": "2 N at 1.18 and 1.29 Å (172° apart)", "H1, H2, H3, H5, H6, H7, H8, H10, H11, H12, H13, H14 and H15": "1 C at 1.08 to 1.09 Å", "H4": "1 N at 1.02 Å, facing 1 N at 2.03 Å (N–H···N 157°)", "H9": "1 N at 1.03 Å, facing 1 N at 1.92 Å (N–H···N 158°)", "N1 and N2": "1 H at 1.02 to 1.03 Å and 2 C at 1.33 to 1.45 Å (C–N–C 123°)", "N3 and N4": "2 C at 1.29 to 1.34 Å (118 to 123° apart)", "N5": "1 C at 1.18 Å", "S": "2 C at 1.81 and 1.82 Å (102° apart)"}, "lowest_mixture_of_other_formulas": [{"formula": "(NH4)2S", "space_group": "Fm-3m", "share_of_atoms": 0.344, "formation_energy_eV_per_atom": -0.377, "structure_is_from": "OQMD"}, {"formula": "C", "share_of_atoms": 0.328}, {"formula": "NH3", "space_group": "P2_13", "share_of_atoms": 0.25, "formation_energy_eV_per_atom": -0.365, "structure_is_from": "the Materials Project"}, {"formula": "C3H6N6", "space_group": "P2_1/c", "share_of_atoms": 0.078, "formation_energy_eV_per_atom": -0.23}], "energy_above_that_mixture_meV_per_atom": 181}, "measured": ["Measured at an unlisted temperature: a = 7.482 Å, b = 9.775 Å, c = 10.019 Å, α = 116.00°, β = 102.00° and γ = 96.78° (Prout et al., Acta Crystallographica B, 1993; COD 2100955). The relaxed volume is 6.9% smaller. In the measured cell, the relaxed fractional coordinates put every atom but H within 0.19 Å of its measured place, and every H within 0.31 Å. A measured place of H is often rough, above all where it was found with X-rays, which hardly see H and put it too near the atom that it is bonded to."], "notes_on_the_results": {"notes": ["DFT reaches this structure both by itself and after a learned potential has taken the relaxation's first steps. No distortion of lower symmetry was looked for, except any that an order of spins or orbitals brings, so the crystal may be unstable against one.", "Its volume ends 7% smaller than in the measured structure from which it began. The calculation leaves out thermal and zero-point expansion.", "The strongest bonds, judged by their lengths, form separate C₁₁H₁₅N₅S groups, and the shortest contact between those is H–N at 1.92 Å. Between atoms other than H it is N–N at 2.90 Å.", "No moments survive from a start with parallel spins.", "The band gap is indirect, from Γ to the zone-boundary point k = (0, 0.5, −0.5). The least direct gap lies at Γ. Here k is in the reciprocal axes of the conventional cell."]}, "run_times": {"relaxation_and_ground_state": ["The learned potential PET-MAD, first guess at the structure, which DFT may not use (64 atoms): 81 s on 4 vCPUs (AMD EPYC).", "r²SCAN+rVV10 single point, 2 runs (64 atoms, 18 k-points, spin-polarised): 11 to 15 s each on 16 vCPUs (AMD EPYC).", "r²SCAN+rVV10 relaxation, 4 runs (64 atoms): from 9 s (3×3×3 k-mesh, 2 steps) to 32 s (80 k-points, 2 steps) on 16 vCPUs, summing to 93 s.", "r²SCAN+rVV10 single point with band energies, 2 runs (64 atoms, 3×3×3 k-mesh): 14 s (bands at 14 k-points) and 20 s (bands at 84 k-points) on 16 vCPUs (AMD EPYC).", "Together these used 46 vCPU-minutes."]}}